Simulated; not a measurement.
{"formula": "PrVO4", "space_group": "P2_1/c", "property": "Bader charges", "method": {"name": "r²SCAN, with Bader's analysis of the density", "program": "our DFT code", "known_error": "In our tests on ten compounds of lanthanides with 4f in the core, our DFT code's charge on the lanthanide was 0.03 to 0.08 e higher than VASP's, and no other element's differed by more."}, "notes": ["A Bader charge is not an oxidation state: in a salt it's usually smaller, and in an alloy it also counts how the atoms share the space.", "Our own script averages the atoms' charges, and gives any maximum of the density on a bond between two like atoms of a non-metal or metalloid to those atoms.", "The remaining notes are on the crystal's structure and ground state.", "A real form can lie above another if it is made at high pressure or temperature. DFT can also misrank two forms, as r²SCAN puts rutile above anatase, and hcp Co above bcc.", "Pr is calculated as trivalent, with its 4f electrons held in the core, so their moment and levels are left out. Its PAW file is pslibrary's, regenerated with an added f projector that was set by agreement with VASP.", "Pr's filled 4f level can really lie above the anions' bands, and narrow the gap greatly.", "The gap in r²SCAN is usually too narrow, unless a real 4f level lies inside it."], "caution": "The crystal's structure or ground state is in some doubt; see the notes after the results.", "structure": {"cell": {"a": 6.678, "b": 7.239, "c": 8.34, "beta": 125.81}, "sites": [["Pr", "4e", 0.1771, 0.1544, 0.2774], ["V", "4e", 0.3148, 0.6636, 0.1996], ["O", "4e", 0.1141, 0.6546, 0.6129], ["O", "4e", 0.1777, 0.0034, 0.7525], ["O", "4e", 0.3471, 0.6039, 0.0194], ["O", "4e", 0.3878, 0.2185, 0.115]], "relaxed_in": "r²SCAN", "starting_structure": "a calculated one from the Materials Project"}, "values": {"mean_charges_e": {"Pr": 2.33, "V": 2.25, "O": -1.15}, "mean_basin_volumes_Å3": {"Pr": 16.7, "V": 7.3, "O": 14.4}}, "ground_state": {"method": "r²SCAN", "program": "our DFT code", "energy_above_hull_meV_per_atom": 22, "magnetic_order_without_4f_moments": "none"}, "notes_on_the_results": {"notes": ["The remaining notes are on the crystal's structure and ground state.", "The crystal lies 22 meV per atom above another structure of this formula, one from the Materials Project in space group I4_1/amd."]}, "run_times": {"this_property": ["Our DFT code, r²SCAN single point with Bader charges (24 atoms, 126 k-points): 17 s on 16 vCPUs (AMD EPYC)."]}}